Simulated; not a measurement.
{"formula": "ZnGa2Te3Se", "space_group": "P1", "property": "refractive index and optical absorption", "method": {"name": "r²SCAN+rVV10 by independent particles, moved to HSE06's gap, without excitons, local fields, phonons or spin–orbit coupling", "program": "dft", "known_error": "In our tests on 54 crystals with direct gaps over 1.2 eV, it missed the refractive index measured below the gap by 3% on average, while Abbe numbers were about a quarter too high, and absorption near the edge was often only half the measured."}, "notes": ["If p, d or f levels of Te form a band edge, spin–orbit coupling mixes them, which can shrink the spread between polarisations.", "The onsets share the error of HSE06's gap. In our tests on 150 semiconductors to which it gave 1 to 4 eV, HSE06 missed the measured gap by 0.3 eV on average, and was up to about 1 eV too narrow in ionic ones.", "The remaining notes are on the crystal's structure and ground state.", "The gap in r²SCAN+rVV10 is typically 20 to 30% too narrow, by our tests.", "With spin–orbit coupling a gap in r²SCAN+rVV10 is usually too narrow, so it needn't be nearer the real one than the gap without."], "caution": "Some of these results are doubtful; see the notes after them.", "structure": {"cell": {"a": 5.868, "b": 5.879, "c": 7.085, "alpha": 114.37, "beta": 113.48, "gamma": 90.86}, "sites": [["Zn", "1a", 0, 0, 0], ["Ga", "1a", 0.5206, 0.5226, 0.0012], ["Ga", "1a", 0.7549, 0.2819, 0.5158], ["Te", "1a", 0.1411, 0.121, 0.735], ["Te", "1a", 0.3788, 0.88, 0.2753], ["Te", "1a", 0.9136, 0.4189, 0.2733], ["Se", "1a", 0.6231, 0.6417, 0.7478]], "relaxed_in": "r²SCAN+rVV10", "starting_structure": "a calculated one from the Open Quantum Materials Database"}, "values": {"refractive_index_at_long_wavelengths": 2.9, "electronic_permittivity": 8.41, "refractive_index_at_589_nm": 3.38, "refractive_index_at_589_nm_by_polarisation": {"at 54° from b": 3.23, "at 41° from b": 3.4, "at 42° from c": 3.49}, "birefringence_at_long_wavelengths": 0.076, "birefringence_at_589_nm": 0.258, "abbe_number": null, "onset_of_direct_absorption_at_1_per_μm_eV": 2.1, "onset_above_band_gap_eV": 0.28, "onset_of_direct_absorption_at_10_per_μm_eV": 2.68, "direct_absorption_at_589_nm_per_μm": 1.0, "efficiency_of_an_ideal_solar_cell_0.5_μm_thick_by_direct_absorption_percent": 17.4}, "ground_state": {"method": "r²SCAN+rVV10", "program": "dft", "energy_above_hull_meV_per_atom": 12, "magnetic_order": "none"}, "notes_on_the_results": {"notes": ["Every transition is moved up by 0.42 eV, which makes the least direct gap 2.00 eV, as in HSE06. The band gap in HSE06 is 1.82 eV, and without phonons nothing is absorbed between the two.", "The transition across r²SCAN+rVV10's least direct gap, at Γ, is allowed: its Kane energy 2|p|²/m is 2.41 eV, as a mean over polarisations. Another strong transition lies only 0.05 eV higher, and isn't counted.", "Some polarisation reaches 1 per μm at 2.05 eV, and at 2.28 eV all of them do, a spread of 0.23 eV. The first polarisation lies at 45° from b and the last at 56° from a, 90° apart.", "Up to 9 eV, the mean ε₂, smoothed, has peaks of 8.6 at 3.2 eV and 14 at 5.1 eV.", "Light of 589 nm lies above the direct gap, so the index there is the real part of a complex one, which we haven't tested and which can change fast with the wavelength. The mean index rises by 0.4916 from 656 to 486 nm, for an Abbe number of 4.8, which doesn't count, since the crystal absorbs at or near those wavelengths.", "Sunlight (AM1.5G) offers 19.2 mA/cm² above the band gap of 1.82 eV, of which a film 500 nm thick on a mirror, with no reflection at its front, absorbs 12.5 by direct transitions. With only the radiative loss of a perfect absorber with that gap, a film's efficiency would be 17.4%.", "Spin–orbit coupling, which is left out, narrows the least direct gap by 0.25 eV, and may move the onsets by as much. The absorption at 589 nm could then be much stronger."]}, "run_times": {"this_property": ["HSE06 single point with band energies (7 atoms, 100 k-points, bands at 3 k-points): 48 s on 16 vCPUs (AMD EPYC).", "r²SCAN+rVV10 single point with independent-particle optics, 2 runs (7 atoms, 100 k-points): 55 s (1 k-point for the optics, 14 empty bands) and 13 min (36 empty bands) on 4 vCPUs (AMD EPYC).", "Together these used 67 vCPU-minutes."]}}